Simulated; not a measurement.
{"formula": "Na4Pa3TaN8", "space_group": "R-3m", "property": "Bader charges", "method": {"name": "r²SCAN, with Bader's analysis of the density", "program": "our DFT code", "known_error": "In our tests on over 100 crystals, our DFT code's and VASP's mean charges of an element differed by 0.01 e in the median, and by about 0.3 e at most, in perchlorates, where our DFT code's match a calculation with all the electrons."}, "notes": ["A Bader charge is not an oxidation state: in a salt it's usually smaller, and in an alloy it also counts how the atoms share the space.", "Our own script averages the atoms' charges, and gives any maximum of the density on a bond between two like atoms of a non-metal or metalloid to those atoms.", "The values leave out spin–orbit coupling.", "The remaining notes are on the crystal's structure and ground state.", "Few compounds of Pa have been made, so a missing competing phase is likelier than usual.", "The gap in r²SCAN is typically 20 to 30% too narrow, by our tests.", "With spin–orbit coupling a gap in r²SCAN is usually too narrow, so it needn't be nearer the real one than the gap without."], "values": {"mean_charges_e": {"Na": 0.84, "Pa": 2.5, "Ta": 2.55, "N": -1.68}, "mean_basin_volumes_Å3": {"Na": 8.9, "Pa": 16.9, "Ta": 11.0, "N": 17.0}}, "structure": {"cell": {"a": 6.911, "c": 16.937}, "sites": [["Na", "3a", 0, 0, 0], ["Na", "9e", 0.5, 0, 0], ["Pa", "9d", 0.5, 0, 0.5], ["Ta", "3b", 0, 0, 0.5], ["N", "6c", 0, 0, 0.2296], ["N", "18h", 0.1579, 0.8421, 0.5623]], "relaxed_in": "r²SCAN", "starting_structure": "a calculated one from the Alexandria database"}, "ground_state": {"method": "r²SCAN", "program": "our DFT code", "energy_above_hull_meV_per_atom": 44, "magnetic_order": "none"}, "run_times": {"this_property": ["Our DFT code, r²SCAN single point with Bader charges (16 atoms, 6×6×6 k-mesh): 49 s on 4 vCPUs (Intel Xeon)."]}}